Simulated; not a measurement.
{"formula": "SrBi2Nb2O9", "space_group": "Cmc2_1", "property": "Seebeck coefficient against doping and temperature", "of": {"carriers": "electrons"}, "method": {"name": "Boltzmann equation at a constant relaxation time, on r²SCAN's bands with spin–orbit coupling", "program": "The DFT code and BoltzTraP2 26.3.1", "known_error": "In our only tests with gaps over 1 eV in r²SCAN, on three oxides and TiCoSb, whose gaps reach 2.2 eV, it fell short of all 14 measured coefficients, typically by a third. Our checks add no k-points between the lines that a note describes, so a value can occasionally be off by several times what they show, above all where many bands cross near an edge, as in a supercell."}, "notes": ["Each mass is that of one parabolic band with as many electrons and the same conductivity or Seebeck coefficient.", "While one sign of carrier conducts, the coefficient depends on how the relaxation time changes with energy, and not on its length. The second set of values has scattering in proportion to the density of states, which in doped crystals missed measurements by more, nearly always falling short, and sometimes had the wrong sign.", "The highest power factor is sought among the dopings of 10¹⁷ to 10²¹ per cm³ that give the coefficient the carriers' own sign, and leave the Fermi level within 0.5 eV of the gap.", "Doping only moves the Fermi level in the static crystal's bands, which is crude at 10²¹ per cm³. Phonon drag and polarons are left out, and whether the crystal can be so doped or so heated isn't calculated."], "caution": "Some of these results are doubtful; see the notes after them.", "structure": {"cell": {"a": 24.981, "b": 5.573, "c": 5.591}, "sites": [["Sr", "4a", 0, 0.25, 0], ["Bi", "8b", 0.1998, 0.2188, 0.078], ["Nb", "8b", 0.0835, 0.2504, 0.4966], ["O", "4a", 0, 0.297, 0.4636], ["O", "8b", 0.0675, 0.0188, 0.7378], ["O", "8b", 0.0847, 0.4754, 0.1987], ["O", "8b", 0.1567, 0.1833, 0.4613], ["O", "8b", 0.2501, 0.479, 0.2829]], "relaxed_in": "r²SCAN", "starting_structure": "a calculated one from the Materials Project"}, "values": {"net_doping_per_cm3": [1e+18, 1e+19, 1e+20, 1e+21], "seebeck_coefficient_microvolt_per_K": {"300 K": [-566, -369, -178, -32], "600 K": [-637, -439, -242, -67], "900 K": [-676, -478, -280, -97]}, "seebeck_coefficient_with_scattering_by_density_of_states_microvolt_per_K": {"300 K": [-533, -336, -156, -25], "600 K": [-617, -419, -226, -43], "900 K": [-654, -456, -258, -62]}, "seebeck_coefficient_by_axis_microvolt_per_K": {"a": {"300 K": [null, null, null, null], "600 K": [null, null, null, -259], "900 K": [null, null, null, -291]}, "b": {"300 K": [-568, -370, -179, -34], "600 K": [-639, -441, -244, -69], "900 K": [-679, -480, -283, -98]}, "c": {"300 K": [-565, -368, -178, -31], "600 K": [-636, -437, -240, -65], "900 K": [-674, -476, -278, -96]}}, "conductivity_over_relaxation_time_1e18_per_ohm_m_s": {"300 K": [0.028, 0.28, 2.8, 26], "600 K": [0.028, 0.27, 2.7, 25], "900 K": [0.027, 0.27, 2.6, 24]}, "conductivity_over_relaxation_time_by_axis_1e18_per_ohm_m_s": {"a": {"300 K": [null, null, null, null], "600 K": [null, null, null, 0.088], "900 K": [null, null, null, 0.17]}, "b": {"300 K": [0.034, 0.34, 3.4, 33], "600 K": [0.034, 0.34, 3.3, 32], "900 K": [0.033, 0.33, 3.3, 31]}, "c": {"300 K": [0.05, 0.5, 5.0, 45], "600 K": [0.049, 0.49, 4.9, 44], "900 K": [0.047, 0.47, 4.7, 42]}}, "fermi_level_above_the_conduction_band_bottom_eV": {"300 K": [-0.11, -0.05, 0.03, 0.23], "600 K": [-0.27, -0.15, -0.02, 0.23], "900 K": [-0.44, -0.26, -0.07, 0.21]}, "conductivity_mass_in_electron_masses": {"300 K": [1.0, 1.0, 1.0, 1.1], "600 K": [1.0, 1.0, 1.0, 1.1], "900 K": [1.1, 1.1, 1.1, 1.2]}, "seebeck_mass_in_electron_masses": {"300 K": [1.8, 1.8, 1.7, 1.1], "600 K": [1.5, 1.5, 1.5, 1.1], "900 K": [1.4, 1.4, 1.3, 1.2]}, "highest_power_factor_over_relaxation_time_1e10_W_per_m_K2_s": {"300 K": 9.1, "600 K": 19, "900 K": 28}, "doping_at_that_power_factor_per_cm3": {"300 K": 1e+20, "600 K": 3e+20, "900 K": 4e+20}, "seebeck_coefficient_at_that_power_factor_microvolt_per_K": {"300 K": -154, "600 K": -166, "900 K": -165}, "gap_of_these_bands_eV": 2.84}, "ground_state": {"method": "r²SCAN", "program": "dft", "energy_above_hull_meV_per_atom": 0, "magnetic_order": "none"}, "notes_on_the_results": {"notes": ["The bands have a gap of 2.84 eV, against a gap of 2.82 eV without spin–orbit coupling.", "The sums count the calculated bands' states within 1.2 eV of the band edges, with BoltzTraP2's limit on the Fermi function's argument (fd._FD_XMAX) set to 60. For the second set, our script finds the mean squared velocity at each energy in bins of 0.005 meV, on up to eight randomly shifted k-meshes.", "BoltzTraP2 interpolated the bands from 493 k-points that symmetry leaves distinct, and misses further points near the edges by about 1 meV. The crystal's lattice planes lie up to 12.5 Å apart, so each k-point near a band edge was put on a line of 16 across the zone, at right angles to those planes. As a check, the sums were repeated with lines of half as many, and with a Fourier series that is smoother from one line to the next, each time with other random shifts. That changes the given tables of Seebeck coefficients and conductivities by 4% or less, with a coefficient's size taken as at least 86 μV/K and at most 500. Any that it changes by over 5%, or doesn't give, is null, as is an axis's coefficient wherever its conductivity is. So is any mass or power factor that rests on one, or itself changes by over 10%, or whose best doping isn't settled.", "The values without an axis are for grains of all orientations side by side. It can conduct under 5% as well along a as it does at best, so the coefficient there is of little use.", "The remaining notes are on the crystal's structure and ground state.", "Without spin–orbit coupling, a wide gap in r²SCAN of an oxide of Bi is typically within about 10% of the measured edge of absorption."]}, "run_times": {"this_property": ["r²SCAN+SOC single point with band energies, 3 runs (28 atoms, 36 k-points): from 42 s (bands at 27 k-points) to 2.0 min (bands at 102 k-points) on 16 vCPUs (AMD EPYC), summing to 3.6 min.", "r²SCAN+SOC single point with band energies, 3 runs (28 atoms, 36 k-points): from 7.4 min (bands at 118 k-points) to 25 min (bands at 119 k-points) on 16 vCPUs (Intel Xeon), summing to 40 min.", "BoltzTraP2, band interpolation and Boltzmann transport, 3 runs (28 atoms, 48 bands): from 31 s (270 irreducible k-points) to 48 s (493 irreducible k-points) on 4 vCPUs (Intel Xeon), summing to 2.0 min.", "Together these used 12 vCPU-hours."]}}